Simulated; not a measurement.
{"formula": "Ca4Ag2Ge", "space_group": "R-3m", "property": "optical response and colour of a metal", "method": {"name": "r²SCAN", "program": "dft", "known_error": "In our tests on 21 metals, its reflectance near 633 nm missed the measured one by 4 percentage points in the median, but by 19 to 28 in copper, TiN and AuAl₂, and in an earlier test by 38 in VN."}, "notes": ["The spectrum is that of independent particles, without local fields or spin–orbit coupling. The free electrons' damping isn't calculated, but taken as 0.1 eV. The transitions between bands are smeared by 0.1 eV, and their lifetimes, which would smooth peaks and dips, are left out.", "A reflectance is a flat surface's at normal incidence, and the colour is that of its mirror reflection in daylight. They and ε are means over polarisations. The film is free-standing and has that mean ε, and the sunlight is AM1.5G. The sphere is far smaller than the wavelength, and a value for a range is a mean over photon energy. The dip is the lowest clear local minimum from 390 to 750 nm, and its place is only rough.", "r²SCAN puts the filled d bands of Ag too high, so any transitions from them begin too low, in a true metal by some tenths of an eV.", "The lowest plasmon is taken as the first energy at which ε₁ rises through zero with an ε₂ under 2, or under 5 if that zero is sharp. The strongest peak of energy loss can lie far higher. Over 8 eV ε₁ often grazes zero, so the plasmon can be many eV wide, and another zero could have counted. Its energy hasn't been tested against measurement."], "values": {"unscreened_plasma_energy_of_free_electrons_eV": 3.2, "least_unscreened_plasma_energy_over_polarisations_eV": 3.13, "polarisation_of_plasmon_and_onset": "none, as they are those of the mean ε", "lowest_plasmon_eV": 10.73, "interband_onset_eV": null, "reflectance_percent": {"450 nm": 55, "550 nm": 64, "633 nm": 60, "650 nm": 59}, "permittivity_at_633_nm": {"ε1": -6.7, "ε2": 17}, "dip_in_reflectance": {"wavelength_nm": 690, "reflectance_percent": 58}, "interband_ε2": {"0.5 eV": 34, "0.75 eV": 30, "1 eV": 26, "1.25 eV": 32, "1.5 eV": 22, "2 eV": 16, "3 eV": 4.9, "5 eV": 4.8}, "plasmonic_quality_−ε1/ε2_at_633_nm": 0.4, "colour_CIELAB": {"L*": 83, "a*": -6, "b*": 7, "C*": 9}, "sunlight_absorbed_by_an_opaque_piece_percent": 40, "daylight_through_a_10_nm_film_percent": 33, "width_of_hyperbolic_range_eV": 0.0, "absorption_of_a_small_sphere_in_water_um2_per_um3": {"400 to 700 nm": 34, "700 to 1350 nm": 5.9}, "mean_interband_ε2_from_800_to_2500_nm": 29}, "structure": {"cell": {"a": 5.136, "c": 25.345}, "sites": [["Ca", "6c", 0, 0, 0.1238], ["Ca", "6c", 0, 0, 0.3742], ["Ag", "6c", 0, 0, 0.2487], ["Ge", "3a", 0, 0, 0]], "relaxed_in": "r²SCAN", "starting_structure": "a calculated one from the Alexandria database"}, "ground_state": {"method": "r²SCAN", "program": "dft", "energy_above_hull_meV_per_atom": 113, "magnetic_order": "none"}, "notes_on_the_results": {"notes": ["The free electrons' plasma energy is 3.20 eV (3.1 across c and 3.4 along c). The mean ε₁ first rises through zero at 0.86 eV, but with an ε₂ of 29 that is too damped to count as a plasmon. The lowest zero that is sharp, or has little loss, is the plasmon at 10.73 eV.", "Up to 8 eV, the mean ε₂ of the transitions between bands has local peaks of 32 at 1.2 eV and 5.1 at 5.1 eV. It is already over 1 at 0.3 eV, the lowest energy that is looked at, so no onset is given. A clear window, in which it stays under 1 just above the plasmon, is looked for only where the plasmon lies under 5 eV.", "Between 0.5 and 5 eV, a small sphere of it in water absorbs with its most prominent peak at 3.96 eV, where its cross-section for each volume is 83 μm² per μm³ and ε is −1.3 + 3.6i. The sphere's plasmon needs ε₁ near −3.5 and a small ε₂.", "From 4.17 eV to 4.37 eV, ε₁ is negative for one polarisation and positive for another, and that is the widest of several such stretches. But to count as hyperbolic it has to be larger in size than ε₂ in both, and no such range is 0.05 eV wide. Within that stretch it comes nearest at 4.28 eV, where ε is −0.49 + 3.8i across c and 0.35 + 3.9i along c."]}, "run_times": {"this_property": ["r²SCAN single point with independent-particle optics (7 atoms, 338 k-points, 169-point k-mesh for the optics, 121 bands, k·p interpolation between the k-points): 59 s on 4 vCPUs (Intel Xeon)."]}}